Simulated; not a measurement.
{"formula": "YAu", "space_group": "Pm-3m", "property": "relaxed structure and ground state", "method": {"name": "PBE", "program": "dft", "in_general": "The crystal is relaxed with density functional theory in a plane-wave PAW code, using PBE, a GGA functional, with spin. DFT starts from a learned potential's guess (PET-MAD or PET-OMat) where that lies near the starting structure, and from the starting structure too where the guess goes far. A few collinear magnetic orders are tried wherever a moment survives, and the relaxation keeps the starting symmetry unless such an order lowers it. All this is at 0 K, for perfectly ordered crystals, without zero-point energy, spin–orbit coupling, a Hubbard U or long-range dispersion forces."}, "structure": {"cell": {"a": 3.606}, "sites": [["Y", "1a", 0, 0, 0], ["Au", "1b", 0.5, 0.5, 0.5]], "relaxed_in": "PBE", "starting_structure": "a measured one from the Crystallography Open Database", "before_relaxation": {"space_group": "Pm-3m", "cell": {"a": 3.559}, "sites": [["Y", "1a", 0, 0, 0], ["Au", "1b", 0.5, 0.5, 0.5]]}}, "values": {"volume_Å3_per_atom": 23.44, "density_g_per_cm3": 10.13, "formation_energy_eV_per_atom": -0.876, "band_gap_eV": 0.0, "magnetic_order": "none"}, "measured": ["Measured at an unlisted temperature: a = 3.559 Å (Chao et al., Journal of Applied Physics, 1963; COD 1510318). The relaxed volume is 4.0% larger."], "notes_on_the_results": {"notes": ["Relaxed YAu: space group Pm-3m, 2 atoms in the primitive cell, 23.44 Å³ per atom, 10.13 g/cm³", "Neighbours: Y has 8 Au at 3.12 Å and 6 Y at 3.61 Å. Au has 8 Y at 3.12 Å and 6 Au at 3.61 Å.", "Formation energy: −0.876 eV per atom, from hcp Y (space group P6_3/mmc) and fcc Au (space group Fm-3m).", "Magnetism: no moments. No lower state came from starting with parallel or opposed spins.", "Band gap (PBE): none, so it is a metal. The density of states at the Fermi level, averaged over about 0.1 eV, is 0.56 per eV per atom."]}, "run_times": {"this_calculation": ["PBE single point, 10 runs: from 1 s (2 atoms, 256 k-points, spin-polarised) to 5 s (4 atoms, 686 k-points, spin-polarised, light settings) on 4 vCPUs (AMD EPYC), summing to 21 s.", "PBE relaxation, 2 runs (2 atoms, 4 steps): 3 s (2,048 k-points) and 4 s (4,394 k-points) on 4 vCPUs (AMD EPYC).", "PBE single point with band energies (2 atoms, 11×11×11 k-mesh, bands at 176 k-points): 2 s on 4 vCPUs (AMD EPYC).", "Together these used 2.0 vCPU-minutes."]}}